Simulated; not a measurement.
{"formula": "Nb3VSe6", "space_group": "P6_322", "property": "surface energy and work function", "of": {"face": "(0 0 0 1)", "termination": "half a plane of V, with 3 Se at 1.54 Å beneath it as cut"}, "method": {"name": "r²SCAN on a slab", "program": "dft", "known_error": "In our r²SCAN tests on four faces of Fe and Ni, work functions were 0.25 to 1.0 eV too low, and Fe's mean surface energy matched measurement; other magnets' are untested."}, "notes": ["The slab was started in the crystal's magnetic order, and no other was tried at the face.", "The surface stress is rough: in our test on one face of a metal, it went from 0.8 to 1.9 N/m with the mesh and the thickness.", "The moments are sizes, for each element's outermost atoms, however deep those lie. Each is within a sphere whose radius is about 0.4 of its atom's shortest bond, so a change in that bond at the face changes the value by that alone.", "The cut leaves half of one plane on each side, and a face that ends in a whole plane can have very different values.", "The cut breaks 9.4 V–Se (2.55 Å) and 3.1 Nb–V (3.20 Å) bonds per nm², for the two new faces together.", "The slab is bare and stoichiometric. A learned potential (PET-OMat) chose its cut and starting positions, from which r²SCAN relaxed it. A reconstruction may have been missed, and no other thickness was tried.", "The remaining notes are on the crystal's structure and ground state.", "Without a U, r²SCAN can turn an insulating sulfide or selenide with moments into a metal, as r²SCAN did GaV₄S₈ in our tests, though most such metals had no gap in HSE06 either.", "r²SCAN can give a metal moments that are too large, or that the real one lacks, and can choose the wrong order."], "caution": "The crystal's structure or ground state is in some doubt; see the notes after the results.", "structure": {"cell": {"a": 6.056, "c": 12.797}, "sites": [["Nb", "2a", 0, 0, 0], ["Nb", "4f", "1/3", "2/3", 0.5001], ["V", "2c", "1/3", "2/3", 0.25], ["Se", "12i", 0.002, 0.3327, 0.8706]], "relaxed_in": "r²SCAN", "starting_structure": "a calculated one from the Materials Project", "slab": {"atoms": 40, "thickness_A": 12.8, "surface_cell": {"a": 6.06, "b": 10.49, "gamma": 90.0}}}, "values": {"surface_energy_J_per_m2": 0.77, "work_function_eV": 3.79, "tensile_surface_stress_averaged_over_directions_N_per_m": 0.2, "outer_atoms_move_out_from_slab_middle_A": {"V": -0.2}, "moment_within_spheres_of_topmost_atoms_μB": {"V": 2.39}, "their_moment_within_spheres_in_the_crystal_μB": {"V": 1.97}}, "ground_state": {"method": "r²SCAN", "program": "dft", "energy_above_hull_meV_per_atom": 0, "magnetic_order": "ferromagnetic", "kind_of_order_is_decided_in_this_method": false}, "notes_on_the_results": {"notes": ["Another cut of this face gives 0.89 J/m², as the mean of its two sides.", "The remaining notes are on the crystal's structure and ground state.", "The magnetic order is undecided, since the lowest states are too close to rank with confidence."]}, "run_times": {"this_property": ["The learned potential PET-OMat, first guess at the structure, which DFT may not use (20 atoms): 15 s on 4 vCPUs (AMD EPYC).", "The learned potential PET-OMat, screening and relaxations of candidate slabs, 3 runs (at most 96 atoms): from 33 s (1 face) to 2.0 min (9 faces) on 16 vCPUs, summing to 3.5 min.", "r²SCAN relaxation in a fixed cell, 7 runs (spin-polarised, cell with vacuum): from 74 s (20 atoms, 36 k-points, 4 steps) to 14 min (60 atoms, 18 k-points, 8 steps) on 16 vCPUs (Intel Xeon), summing to 47 min.", "r²SCAN single point, 11 runs (spin-polarised): from 53 s (20 atoms, 81 k-points, cell with vacuum) to 9.8 min (60 atoms, 36 k-points, cell with vacuum) on 16 vCPUs (Intel Xeon), summing to 55 min.", "Together these used 28 vCPU-hours.", "These runs were for 7 cuts of its faces together."]}}